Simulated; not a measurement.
{"formula": "Fe2Pd3", "space_group": "Cmcm", "property": "magnetic moments under pressure", "method": {"name": "r²SCAN, from cells of slightly less and more volume with the shape and atoms relaxed, at 0 K", "program": "dft", "known_error": "In our tests of r²SCAN on three strongly magnetic metals, the net moment's fall with pressure was within 12% of the measured one in two of them, but three times too small in YFe₂, and in 29 crystals whose d ln m/d ln V was 1 or more, another meta-GGA found no magnetic order in half, and typically differed by a factor of two in the rest."}, "notes": ["The remaining notes are on the crystal's structure and ground state.", "r²SCAN puts the magnetic metals Cr, Fe and Co too low in energy beside many of their compounds, so one that has been made can seem unstable, most of all where that element is among its competing phases.", "r²SCAN can give a metal moments that are too large, or that the real one lacks, and can choose the wrong order."], "structure": {"cell": {"a": 14.095, "b": 4.524, "c": 4.443}, "sites": [["Fe", "8g", 0.1031, 0.2101, 0.25], ["Pd", "4c", 0, 0.7051, 0.25], ["Pd", "8g", 0.1937, 0.7061, 0.25]], "relaxed_in": "r²SCAN", "starting_structure": "a calculated one from the Alexandria database"}, "values": {"log_moment_slope_with_log_volume": 0.24, "hydrostatic_bulk_modulus_GPa": 170}, "ground_state": {"method": "r²SCAN", "program": "dft", "energy_above_hull_meV_per_atom": 32, "magnetic_order": "ferromagnetic"}, "notes_on_the_results": {"notes": ["With 2% less and more volume (steps of 0.02 in ln V), and the shape and atoms relaxed, in the same magnetic order, the pressure changes by +3.57 and −3.23 GPa, which is a bulk modulus of 170 GPa. Each 1% of volume changes a by 0.52%, b by 0.22% and c by 0.26%.", "The integral of the spin density's size, which is 1.66 μB per atom, changes by −0.52% when squeezed and by +0.45% when stretched, so d ln m/d ln V is 0.24. The net moment changes by −0.039 and +0.033 μB per formula unit."]}, "run_times": {"this_property": ["r²SCAN relaxation in a fixed cell, 8 runs (10 atoms, 648 k-points, spin-polarised): from 29 s to 63 s (both of those: 2 steps) on 16 vCPUs, summing to 5.5 min."]}}